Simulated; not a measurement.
{"formula": "KCdAsF6", "space_group": "P312", "property": "band gap", "method": {"name": "HSE06, without phonons or spin–orbit coupling, but for the values that name the coupling", "program": "dft"}, "notes": ["HSE06's band edges were sought on its k-mesh, at points where the ground state's bands lie at or near their edges, and where its own levels pointed to a narrower gap. So a place that symmetry doesn't fix is usually taken from those bands, and is only rough.", "Coordinates of k are in the reciprocal axes of the conventional cell."], "values": {"band_gap_eV": 5.64, "gap_type": "indirect", "valence_top_at": "near k = (0.33, 0.31, 0.08)", "conduction_bottom_at": "A", "least_direct_gap_eV": 5.67, "least_direct_gap_at": "M", "band_gap_with_spin_orbit_eV": 5.62}, "structure": {"cell": {"a": 5.802, "c": 5.429}, "sites": [["K", "1a", 0, 0, 0], ["Cd", "1d", "1/3", "2/3", 0.5], ["As", "1f", "2/3", "1/3", 0.5], ["F", "6l", 0.3828, 0.0226, 0.7063]], "relaxed_in": "r²SCAN", "starting_structure": "a calculated one from the Alexandria database"}, "ground_state": {"method": "r²SCAN", "program": "dft", "energy_above_hull_meV_per_atom": 152, "band_gap_eV": 4.62, "magnetic_order": "none"}, "notes_on_the_results": {"notes": ["The gap with spin–orbit coupling is HSE06's, less the 0.02 eV that the coupling takes from the gap in r²SCAN on this structure."], "on_the_method": {"known_error": "In our tests on ten ionic halides to which it gave 4 to 6 eV, HSE06 was 1.1 to 2.6 eV narrower than the measured band gap."}}, "run_times": {"this_property": ["HSE06 single point with band energies (9 atoms, 4×4×4 k-mesh, bands at 2 k-points): 16 s on 16 vCPUs (Intel Xeon).", "r²SCAN+SOC single point with band energies (9 atoms, 80 k-points, with a search for the band edges over many further k-points): 15 s on 16 vCPUs (Intel Xeon).", "Together these used 8.3 vCPU-minutes.", "Of these, the runs added for a study of the band edges with spin–orbit coupling (methods run: r²SCAN+SOC) used 4.0 vCPU-minutes.", "A calculation may also rest on runs that weren't added for it."]}}